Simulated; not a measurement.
{"formula": "Ta2Nb2Mo3", "space_group": "R-3m", "property": "orbital make-up of the electronic states", "method": {"name": "r²SCAN, with Löwdin's projections of the states", "program": "our DFT code", "known_error": "In our tests on 61 crystals, our DFT code and VASP agreed within 0.05 eV on a centre and 1 point on a share nine times in ten, but another choice of orbitals often changes a share by 10 to 60% of itself, and typically moves a centre by 0.1 eV, or by 0.3 for an early metal's d and 0.7 for a metal's p."}, "notes": ["Our DFT code projects the states on free atoms' orbitals, made orthogonal by Löwdin's method, and our own script averages over energy, so counts and shares are approximate.", "A shell's centre is the mean energy of the middle 80% of its filled states, over all its element's atoms, and its marks are the means around their 10% and 90% points. Its count includes its share of the bonds, so a formally empty shell has one too.", "Energies are from the Fermi level, and states are counted down to −17 eV. A shell may have gaps between its marks, so its centre is a mean and needn't be a level. Weight in a distant band can pull a mark far out, and the centre too.", "Densities of states are of both spins, and are converged to about 5%, except beside narrow peaks and in dips. Those at the Fermi level are averaged over about 0.1 eV, so beside a steep edge they take in its tail.", "The rest of the states lies in shells that aren't named, such as most elements' outer s, or in no orbital, as between the atoms. Most metals' empty p shells aren't projected on, so their neighbours' counts and shares take in part of that weight.", "These states are calculated without spin–orbit coupling, which would split Ta 5d."], "values": {"filled_shells": {"Ta 5d": {"electrons_per_atom": 4.0, "centre_eV": -1.92, "lower_mark_eV": -3.8, "upper_mark_eV": -0.4}, "Nb 4d": {"electrons_per_atom": 4.3, "centre_eV": -1.95, "lower_mark_eV": -3.8, "upper_mark_eV": -0.4}, "Mo 4d": {"electrons_per_atom": 5.2, "centre_eV": -2.13, "lower_mark_eV": -3.9, "upper_mark_eV": -0.6}}, "states_at_the_fermi_level_per_eV_per_atom": 0.8, "mean_states_per_eV_per_atom_in_ranges_from_the_fermi_level": {"−1.5 to 0 eV": 1.24, "−0.3 to 0 eV": 0.95, "0 to 0.3 eV": 0.6, "0 to 1.5 eV": 0.52}, "shares_at_the_fermi_level_percent": {"Ta 5d": 30, "Mo 4d": 29, "Nb 4d": 25, "the rest": 16}, "states_at_the_fermi_level_per_eV_per_atom_of_its_element": {"Ta 5d": 0.84, "Nb 4d": 0.71, "Mo 4d": 0.54}}, "structure": {"cell": {"a": 4.528, "c": 19.905}, "sites": [["Ta", "6c", 0, 0, 0.43], ["Nb", "6c", 0, 0, 0.2858], ["Mo", "3a", 0, 0, 0], ["Mo", "6c", 0, 0, 0.1434]], "relaxed_in": "r²SCAN", "starting_structure": "a calculated one from the Alexandria database"}, "ground_state": {"method": "r²SCAN", "program": "our DFT code", "energy_above_hull_meV_per_atom": 84, "magnetic_order": "none"}, "notes_on_the_results": {"notes": ["Within 1.5 eV of the Fermi level the density of states, per eV and atom and averaged over about 0.1 eV, is highest (1.53) at −0.60 eV. It stays above half of that from −2.43 to +0.03 eV, which reaches beyond those 1.5 eV. Within 1.5 eV of the Fermi level it is lowest (0.40) at +0.80 eV."]}, "run_times": {"this_property": ["Our DFT code, r²SCAN single point with density of states (7 atoms, 9×9×9 k-mesh, 17×17×17 k-mesh for the density of states): 19 s on 16 vCPUs (AMD EPYC)."]}}